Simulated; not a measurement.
{"formula": "BaCeAgSe3", "space_group": "Cmcm", "property": "magnetic ordering temperature, exchange couplings and magnons", "method": {"name": "r²SCAN+rVV10 fit to collinear orders' energies, with a classical Monte Carlo", "program": "The DFT code and UppASD 6.0.2", "known_error": "Our tests had too few crystals with such spins to give its error."}, "notes": ["These values belong to the calculated collinear order, which may well not be the real one, and another order would have others.", "The couplings are from the energies of collinear orders, with the relaxed crystal held. 12 runs were made, in cells of up to 24 atoms. The k-meshes have 32 to 81 points.", "The Curie–Weiss temperature is much rougher than an ordering temperature, and can have the wrong sign where couplings compete.", "With the same couplings, quantum spins S would have mean-field and Curie–Weiss temperatures (S + 1)/S times as large as these classical ones.", "The remaining notes are on the crystal's structure and ground state.", "r²SCAN leaves the 4f electron of trivalent Ce at the Fermi level, which can make an insulator a metal. A partly filled 4f shell has several states in r²SCAN, and a calculation can end in one that is up to 0.1 eV per atom above the lowest.", "Beside the open 4f shell of trivalent Ce, Eu or Yb, the gap in r²SCAN+rVV10 usually opens at the 4f levels, and was 4 to 8 times too narrow in our tests on five oxides.", "r²SCAN+rVV10 can choose the wrong magnetic order, or give one to a crystal that really has none."], "caution": "Some of these results are doubtful; see the notes after them.", "structure": {"cell": {"a": 4.354, "b": 14.14, "c": 10.981}, "sites": [["Ag", "4c", 0, 0.4711, 0.25], ["Ba", "4c", 0, 0.7498, 0.25], ["Ce", "4a", 0, 0, 0], ["Se", "4c", 0, 0.0806, 0.25], ["Se", "8f", 0, 0.3601, 0.058]], "relaxed_in": "r²SCAN+rVV10", "starting_structure": "a calculated one from the Open Quantum Materials Database"}, "values": {"curie_temperature_K": null}, "ground_state": {"method": "r²SCAN+rVV10", "program": "dft", "energy_above_hull_meV_per_atom": 0, "magnetic_order": "ferromagnetic", "kind_of_order_is_decided_in_this_method": false}, "notes_on_the_results": {"notes": ["Those differ slightly, which adds to the error of any difference between the runs, and can by itself fail a check.", "The fit is too poor for any of the figures below to be given as a value. Such a misfit comes from couplings of more than two spins, from orbitals that are filled differently in different orders, or from longer couplings than could be fitted.", "They are fitted to E = −Σ J e·e over pairs of unit vectors, so a positive J favours parallel spins. There are 4 couplings, out to 7.4 Å, which take in those of longer bonds. Of the couplings, 3 are too small to tell from none, and taken as none. The model lacks a coupling between spins two steps apart along a row of neighbours, at 8.7 Å, which no order in a merely doubled cell can show. The fit misses the energies by 0.17 meV per spin, where those energies span 0.81 meV per spin. The spins are Ce 1.0 μB, by the orders' net moments. Spin–orbit coupling is left out, and the functional describes the f moments of Ce badly, so what follows may be far from the truth.", "The chief couplings in meV, each with the first atom's number of such neighbours: Ce–Ce −0.19 (2 at 5.49 Å).", "All of one atom's couplings add up to: Ce −0.38 meV.", "Cooled in UppASD, the model ends in a spiral or canted state, 0.38 meV per spin below this order. In that state the Ce–Ce pairs at 5.49 Å that are parallel in this order have a mean cosine of −1.00.", "In a classical Monte Carlo (UppASD) the cooled state orders at 0.04 K, against 1.5 K in mean field. That state isn't the collinear order that was calculated. Its couplings of over a twentieth of the strongest join the spins only into chains. The Monte Carlo's figure then rests on what little holds the order together, and on the shape of the sample that was simulated, so it isn't given as a value. Whether and where the real crystal orders would also depend on quantum fluctuations and on the anisotropy, which is left out. The Curie–Weiss temperature is −1.5 K for these classical spins.", "The remaining notes are on the crystal's structure and ground state.", "The magnetic order is undecided, since the lowest states are too close to rank with confidence.", "The gap depends on the order: in r²SCAN+rVV10 and on the same k-points, another state, with opposed spins and no net moment, has a gap that is 0.07 eV wider."]}, "run_times": {"this_property": ["r²SCAN+rVV10 single point, 8 runs (spin-polarised): from 40 s (12 atoms, 81 k-points) to 1.9 min (24 atoms, 32 k-points) on 16 vCPUs, summing to 11 min.", "r²SCAN+rVV10 single point, 4 runs (24 atoms, spin-polarised): from 29 s to 63 s (both of those: 36 k-points) on 16 vCPUs (Intel Xeon), summing to 3.0 min.", "UppASD, classical Heisenberg Monte Carlo temperature scan with the model's ground state (2 spins and 2 couplings per cell, supercells of some thousands of spins): 69 s on 16 vCPUs (AMD EPYC).", "Together these used 4.1 vCPU-hours."]}}